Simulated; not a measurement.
{"formula": "Bi2Se3", "space_group": "C2/m", "property": "electronic permittivity and Born charges", "method": {"name": "HSE06 perturbation theory, with the ions held, on the structure from r²SCAN+rVV10", "program": "dft", "known_error": "In our tests of HSE06 on 19 crystals without moments, the electronic permittivity was typically 2% from the measured one, and at worst 35% too low."}, "notes": ["The structure's stability wasn't tested in HSE06.", "The remaining notes are on the crystal's structure and ground state.", "The ground state's two gaps alone don't show whether spin–orbit coupling has inverted the bands.", "Without spin–orbit coupling, the gap in r²SCAN+rVV10 of a compound of Pb, Bi or Po can be far wider than the real one, as it is in PbTe and Bi₂Te₃.", "With spin–orbit coupling a gap in r²SCAN+rVV10 is usually too narrow, unless the bands are inverted, so it needn't be nearer the real one than the gap without."], "caution": "Some of these results are doubtful; see the notes after them.", "structure": {"cell": {"a": 14.923, "b": 4.044, "c": 9.558, "beta": 93.79}, "sites": [["Bi", "4i", 0.0216, 0, 0.2916], ["Bi", "4i", 0.2331, 0, 0.6989], ["Se", "4i", 0.1705, 0, 0.1391], ["Se", "4i", 0.3597, 0, 0.5049], ["Se", "4i", 0.4323, 0, 0.1439]], "relaxed_in": "r²SCAN+rVV10", "starting_structure": "a calculated one from the Materials Cloud three-dimensional crystals database, as copied in the data set Massive Atomic Diversity"}, "values": {"electronic_permittivity": null, "refractive_index": null, "principal_refractive_indices": null, "birefringence": null, "reflectance_below_the_gap": null, "electronic_polarisability_Å3_per_formula_unit": null, "electronic_permittivity_tensor": null, "born_charges_e": null}, "ground_state": {"method": "r²SCAN+rVV10", "program": "dft", "energy_above_hull_meV_per_atom": 61, "magnetic_order": "none"}, "notes_on_the_results": {"notes": ["The numbers that follow are only as calculated, and are too unsure to count as results. The response to a field didn't converge with the k-points of our usual mesh, and no finer one was run.", "Electronic permittivity ε∞, with the ions held: 14.65 along b, and from 9.55 to 12.99 in the plane of a and c, with a mean of 12.40. Well below the gap and above the vibrations, the mean gives a refractive index of 3.521, and the birefringence is 0.738.", "Born charges in e, as means over directions: Bi1 +3.94 (principal values +1.08, +5.05 and +5.70), Bi2 +4.96 (principal values +3.14, +4.90 and +6.84), Se1 −2.46 (principal values −3.52, −2.84 and −1.01), Se2 −3.51 (principal values −4.24, −4.16 and −2.12), Se3 −2.94 (principal values −4.78, −3.13 and −0.90).", "Where the gap without exact exchange is narrow or closed, as it is here, HSE06's electronic permittivity can be far off.", "Spin–orbit coupling may invert the bands, and these values, which leave it out, could then be far off.", "The remaining notes are on the crystal's structure and ground state.", "The crystal lies 61 meV per atom above another structure of this formula, a measured one (COD 9011965) in space group R-3m."]}, "run_times": {"this_property": ["HSE06 single point (10 atoms, 36 k-points): 68 s on 16 vCPUs (AMD EPYC).", "HSE06 DFPT permittivity and Born charges with their ground state (10 atoms, 36 k-points): 18 min on 16 vCPUs (AMD EPYC).", "Together these used 5.1 vCPU-hours."]}}